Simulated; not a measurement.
{"series": "Zr(CH3)* → Zr(CH2)* + H*, on the clean faces of conductors", "what_changes": "the face", "about": "These values are gathered from the members' own records, and the series may have further members that aren't given here. A pair of members is compared in the methods that have both. The methods disagree on it if two put it in opposite orders, each by more than any stated margin, and it's otherwise too close to tell if one is within that margin. Signs are counted likewise. A percentage is null where the mean size is within the margin. Agreement between methods doesn't show that they're right.", "quantities": [{"quantity": "the reaction's energy, in eV", "methods_and_checks": ["Plane-wave PAW DFT. rev-vdW-DF2 made the structures and vibrations, from starts that learned potentials proposed, and r²SCAN+rVV10, optB88-vdW and RPBE are single points on those structures. optB88-vdW is close kin to rev-vdW-DF2, so their agreement shows little, and RPBE has no dispersion, so it binds large fragments too weakly. A star marks what is adsorbed. Each fragment is alone in its cell on a clean face, where a film that grows is crowded and rough. Energies are electronic, with no zero-point energy unless they say so. Against 9 binding energies of H, O and small molecules on Ru, Rh and Ir, derived from measurements, the mean absolute error was 0.33 eV (29% of the mean size) in rev-vdW-DF2, 0.49 (43%) in r²SCAN+rVV10, 0.33 (29%) in optB88-vdW and 0.29 (25%) in RPBE. In rev-vdW-DF2, all of them were too strong. RPBE's error is mostly that of NH₃ and two alkanes, which it binds too weakly or not at all. In rev-vdW-DF2, 7 differences between them of over 0.2 eV (0.61 on average) were 25% off, and 100% had the right sign. So rev-vdW-DF2 missed our pass mark (0.2 eV and 25%, with differences under 50% off and 85% right in sign). Trends between faces are barely tested. No measured case had a halogen, a precursor or a large ligand, or was on Mo or a compound. In all 26 whole reactions that were checked against tabulated enthalpies (of metal halides, carbonyls and RuO₄), all four methods put the way from the gaseous precursor to the film too far uphill, by a mean 1.6 to 1.9 eV a molecule (47% to 57% of the mean size). Their spread doesn't show this error, and how it's shared among the steps is unknown."], "members": [{"member": "D0₂₃-ZrAl₃(110)", "rev-vdW-DF2": 0.13, "r²SCAN+rVV10": 0.15, "optB88-vdW": 0.19, "RPBE": 0.48}, {"member": "ZrSi₂(021)", "rev-vdW-DF2": -0.13, "r²SCAN+rVV10": -0.18, "optB88-vdW": -0.01, "RPBE": 0.35}], "agreement": {"margin": 0.05, "all methods but RPBE": {"on_each_member's_sign": {"agree": 1, "disagree": 0, "too_close_to_tell": 1}, "on_each_pair's_order": {"agree": 1, "disagree": 0}}, "all methods": {"on_each_member's_sign": {"agree": 1, "disagree": 1}, "on_each_pair's_order": {"agree": 1, "disagree": 0}}, "r²SCAN+rVV10 against rev-vdW-DF2": {"on_each_member's_sign": {"agree": 2, "disagree": 0}, "on_each_pair's_order": {"agree": 1, "disagree": 0}, "mean_difference": -0.015, "mean_absolute_difference_as_percent_of_the_mean_size": 26.9, "mean_absolute_difference_in_changes_between_members_as_percent_of_their_mean_size": 26.9}, "optB88-vdW against rev-vdW-DF2": {"on_each_member's_sign": {"agree": 1, "disagree": 0, "too_close_to_tell": 1}, "on_each_pair's_order": {"agree": 1, "disagree": 0}, "mean_difference": 0.09, "mean_absolute_difference_as_percent_of_the_mean_size": 69.2, "mean_absolute_difference_in_changes_between_members_as_percent_of_their_mean_size": 23.1}, "RPBE against rev-vdW-DF2": {"on_each_member's_sign": {"agree": 1, "disagree": 1}, "on_each_pair's_order": {"agree": 1, "disagree": 0}, "mean_difference": 0.415, "mean_absolute_difference_as_percent_of_the_mean_size": 319.2, "mean_absolute_difference_in_changes_between_members_as_percent_of_their_mean_size": 50.0}}}, {"quantity": "the barrier, as the rise from the reactants to the highest of them, the top and the products, in eV", "methods_and_checks": ["Plane-wave PAW DFT. rev-vdW-DF2 made the structures and vibrations, from starts that learned potentials proposed, and r²SCAN+rVV10, optB88-vdW and RPBE are single points on those structures. optB88-vdW is close kin to rev-vdW-DF2, so their agreement shows little, and RPBE has no dispersion, so it binds large fragments too weakly. A star marks what is adsorbed. Each fragment is alone in its cell on a clean face, where a film that grows is crowded and rough. Energies are electronic, with no zero-point energy unless they say so. Against 15 barriers of small molecules on Ru, Rh, Ir and NiAl, derived from measurements (three are those of functionals that match molecular beams, one of them RPBE), the mean absolute error was 0.41 eV (46% of the mean size) in rev-vdW-DF2, 0.50 (55%) in r²SCAN+rVV10, 0.35 (39%) in optB88-vdW and 0.16 (18%) in RPBE. On average rev-vdW-DF2 put the 7 from the gas 0.56 eV (77%) too low, the 5 splittings on the surface 0.29 eV (31%) too low and the 3 recombinations 0.28 eV (22%) too high. In rev-vdW-DF2, 29 differences between them of over 0.2 eV (0.87 on average) were 58% off, and 86% had the right sign. So rev-vdW-DF2 missed our pass mark (0.2 eV and 25%, with differences under 50% off and 85% right in sign). RPBE met it. Trends between faces are barely tested. No measured case had a halogen, a precursor or a large ligand, or was on Mo or a silicide. In all 26 whole reactions that were checked against tabulated enthalpies (of metal halides, carbonyls and RuO₄), all four methods put the way from the gaseous precursor to the film too far uphill, by a mean 1.6 to 1.9 eV a molecule (47% to 57% of the mean size). Their spread doesn't show this error, and how it's shared among the steps is unknown."], "members": [{"member": "D0₂₃-ZrAl₃(110)", "rev-vdW-DF2": 0.83, "r²SCAN+rVV10": 0.89, "optB88-vdW": 0.92, "RPBE": 1.12}, {"member": "ZrSi₂(021)", "rev-vdW-DF2": 1.01, "r²SCAN+rVV10": 1.11, "optB88-vdW": 1.13, "RPBE": 1.35}], "agreement": {"margin": 0.05, "all methods but RPBE": {"on_each_member's_sign": {"agree": 2, "disagree": 0}, "on_each_pair's_order": {"agree": 1, "disagree": 0}}, "all methods": {"on_each_member's_sign": {"agree": 2, "disagree": 0}, "on_each_pair's_order": {"agree": 1, "disagree": 0}}, "r²SCAN+rVV10 against rev-vdW-DF2": {"on_each_member's_sign": {"agree": 2, "disagree": 0}, "on_each_pair's_order": {"agree": 1, "disagree": 0}, "mean_difference": 0.08, "mean_absolute_difference_as_percent_of_the_mean_size": 8.7, "mean_absolute_difference_in_changes_between_members_as_percent_of_their_mean_size": 22.2}, "optB88-vdW against rev-vdW-DF2": {"on_each_member's_sign": {"agree": 2, "disagree": 0}, "on_each_pair's_order": {"agree": 1, "disagree": 0}, "mean_difference": 0.105, "mean_absolute_difference_as_percent_of_the_mean_size": 11.4, "mean_absolute_difference_in_changes_between_members_as_percent_of_their_mean_size": 16.7}, "RPBE against rev-vdW-DF2": {"on_each_member's_sign": {"agree": 2, "disagree": 0}, "on_each_pair's_order": {"agree": 1, "disagree": 0}, "mean_difference": 0.315, "mean_absolute_difference_as_percent_of_the_mean_size": 34.2, "mean_absolute_difference_in_changes_between_members_as_percent_of_their_mean_size": 27.8}}}]}